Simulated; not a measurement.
{"material": "amorphous Nb₀.₇Si₀.₃O₂.₃₅ on SiGe", "family": "amorphous insulators on silicon, germanium and other cubic channels", "design": {"channel": "SiGe", "host": "Nb", "guest": "Si", "share": 0.3, "nitrogen": 0}, "what": "one periodic stack of amorphous Nb₀.₇Si₀.₃O₂.₃₅ and SiGe(001), with two interfaces", "formula": "Nb26Ge44O103Si55", "method": "A stack is periodic, with two abrupt interfaces on SiGe(001), and has no native oxide, interlayer, hydrogen or fixed charge. The insulator has just enough extra anions to take the electrons of the faces' cut bonds. The channel is an unstrained, ordered cell of eight atoms, and not a random alloy. The insulator was melted and quenched between the faces by the learned potential PET-MAD, with every mass set to 25 u, under restraints that keep the channel whole, its back bonds free of anions, the anions apart and the film unpolarised. Then r²SCAN relaxed it for up to about eight steps at one k-point, with the channel's inner planes held, and lined up the two sides by the potentials at their atoms. The insulator's edges are medians over 6 cells of the glass alone, which PET-MAD quenched and r²SCAN relaxed. They are from PBE0 with 1/ε∞ of exact exchange, in one snapshot of PET-MAD's zero-point and 300 K vibrations. The channel's edges are HSE06's at r²SCAN's lattice, with the valence edge raised as spin–orbit coupling raises r²SCAN's. The code is our DFT code, but for the channel's lattice and spin–orbit shift and the glass's ε∞, which are VASP's.", "check_against_measurements": {"summary": "This method failed its check, against internal photoemission from one group on 12 channels and photoemission from seven groups on silicon. Between channels, a change in the insulator's conduction edge over the channel's valence edge was 0.68 eV off (root mean square), where 0.5 was allowed and predicting no change gives 0.70. A change of insulator was 0.69 eV off for electrons, against 0.64, and 0.87 for holes, against 0.92. Without silica, both were about twice as far off as predicting no change. Against internal photoemission, the conduction edges of insulators other than silica lay 0.5 eV too low on silicon, on average, and 0.5 eV too high on germanium. Barriers for holes were 0.7 eV too high on average, and Al₂O₃'s and HfO₂'s on silicon 0.9 to 2.3 eV too high. Nine of the alloy channels weren't compared, SiGe among them. The channel's gap, which the barrier for electrons subtracts, is unchecked, as are the density, the permittivity and the bonds.", "properties": {}}, "caveats": ["The potential feels no long-range field, and it sets where the ions near the interface end up, and so the interface's dipole. Melting eight pairs again in r²SCAN moved their mean barriers by up to 0.7 eV, and the standard errors leave that out.", "A stack has a gap if r²SCAN gives it over 0.3 eV at its one k-point. The others are averaged in, and the mean is unsound if they are the majority.", "By our own rule, a cell is partly crystallised if its cations' strongest Bragg peak is over half a perfect crystal's. Glassy ones have 0.15 to 0.4 of it, and some lie between.", "The hybrid's gaps of these glasses can miss those of real films by about 2 eV either way. Silica's is 9.9 eV against a measured 8.9 (Afanas'ev and Stesmans, 2000)."], "this_stack": {"electron_barrier_ev": 0.451, "hole_barrier_ev": 4.383, "r2scan_gap_at_one_k_point_ev": 0.08}, "mean_of_all_stacks": {"electron_barrier_ev": 0.455, "hole_barrier_ev": 4.378, "percent_with_a_gap": 60.0}, "partly_crystallised": false, "strongest_bragg_peak_of_the_cations": 0.21, "mean_atom_of_the_channel_faces": {"bonds_to_insulator_anions": 2.125, "bonds_to_insulator_cations": 0.0, "bonds_along_the_face": 0.0, "share_with_under_four_bonds": 0.0}, "largest_force_left_ev_angstrom": 1.366, "quench_ps": 13.8, "structure_from_learned_potential": {"lattice_angstrom": [[11.106, 0.0, 0.0], [0.0, 11.106, 0.0], [0.0, 0.0, 39.011]], "sites_fractional": [["Si", 0.0332, 0.0273, 0.3614], ["Ge", 0.2495, 0.2291, 0.3529], ["Si", 0.9742, 0.4699, 0.3562], ["Ge", 0.2553, 0.7747, 0.3522], ["Si", 0.4637, 0.9791, 0.36], ["Ge", 0.7597, 0.2715, 0.3539], ["Si", 0.5511, 0.5156, 0.3606], ["Ge", 0.7608, 0.7227, 0.3523], ["Si", 0.1239, 0.3729, 0.3224], ["Ge", 0.3829, 0.1124, 0.317], ["Si", 0.1158, 0.8875, 0.3189], ["Ge", 0.3892, 0.6191, 0.3259], ["Si", 0.6239, 0.3821, 0.3175], ["Ge", 0.8825, 0.1209, 0.3241], ["Si", 0.6211, 0.8749, 0.3262], ["Ge", 0.887, 0.6077, 0.3152], ["Si", 0.0027, 0.2481, 0.2861], ["Ge", 0.2449, 0.0008, 0.2826], ["Si", 0.004, 0.7507, 0.2845], ["Ge", 0.2503, 0.5029, 0.2876], ["Si", 0.5031, 0.2492, 0.2847], ["Ge", 0.7459, 0.9995, 0.2881], ["Si", 0.5047, 0.7496, 0.2874], ["Ge", 0.7464, 0.4989, 0.2815], ["Si", 0.1223, 0.125, 0.2491], ["Ge", 0.3778, 0.375, 0.2491], ["Si", 0.1223, 0.625, 0.2491], ["Ge", 0.3778, 0.875, 0.2491], ["Si", 0.6223, 0.125, 0.2491], ["Ge", 0.8778, 0.375, 0.2491], ["Si", 0.6223, 0.625, 0.2491], ["Ge", 0.8778, 0.875, 0.2491], ["Si", 0.0027, 0.0, 0.2135], ["Ge", 0.2472, 0.25, 0.2135], ["Si", 0.0027, 0.5, 0.2135], ["Ge", 0.2472, 0.75, 0.2135], ["Si", 0.5027, 0.0, 0.2135], ["Ge", 0.7472, 0.25, 0.2135], ["Si", 0.5027, 0.5, 0.2135], ["Ge", 0.7472, 0.75, 0.2135], ["Si", 0.1223, 0.375, 0.1779], ["Ge", 0.3778, 0.125, 0.1779], ["Si", 0.1223, 0.875, 0.1779], ["Ge", 0.3778, 0.625, 0.1779], ["Si", 0.6223, 0.375, 0.1779], ["Ge", 0.8778, 0.125, 0.1779], ["Si", 0.6223, 0.875, 0.1779], ["Ge", 0.8778, 0.625, 0.1779], ["Si", 0.0027, 0.25, 0.1423], ["Ge", 0.2472, 0.0, 0.1423], ["Si", 0.0027, 0.75, 0.1423], ["Ge", 0.2472, 0.5, 0.1423], ["Si", 0.5027, 0.25, 0.1423], ["Ge", 0.7472, 0.0, 0.1423], ["Si", 0.5027, 0.75, 0.1423], ["Ge", 0.7472, 0.5, 0.1423], ["Si", 0.1223, 0.125, 0.1068], ["Ge", 0.3778, 0.375, 0.1068], ["Si", 0.1223, 0.625, 0.1068], ["Ge", 0.3778, 0.875, 0.1068], ["Si", 0.6223, 0.125, 0.1068], ["Ge", 0.8778, 0.375, 0.1068], ["Si", 0.6223, 0.625, 0.1068], ["Ge", 0.8778, 0.875, 0.1068], ["Si", 0.0126, 0.9972, 0.0728], ["Ge", 0.2491, 0.2468, 0.0687], ["Si", 0.9989, 0.4956, 0.0719], ["Ge", 0.245, 0.7528, 0.0724], ["Si", 0.5093, 0.0012, 0.0724], ["Ge", 0.7433, 0.2527, 0.0703], ["Si", 0.4981, 0.4996, 0.0713], ["Ge", 0.7567, 0.7411, 0.0706], ["Si", 0.1043, 0.3697, 0.0349], ["Ge", 0.4036, 0.132, 0.0349], ["Si", 0.1424, 0.8886, 0.0354], ["Ge", 0.3683, 0.6277, 0.037], ["Si", 0.6079, 0.3738, 0.0343], ["Ge", 0.8826, 0.118, 0.041], ["Si", 0.6266, 0.8701, 0.0391], ["Ge", 0.8738, 0.6007, 0.0311], ["Si", 0.9932, 0.2277, 0.001], ["Ge", 0.3125, 0.9696, 0.0017], ["Si", 0.024, 0.7929, 0.995], ["Ge", 0.1917, 0.5385, 0.0054], ["Si", 0.4682, 0.287, 0.9922], ["Ge", 0.7849, 0.9651, 0.0071], ["Si", 0.4987, 0.7553, 0.0054], ["Ge", 0.6841, 0.5346, 0.9968], ["O", 0.5153, 0.8246, 0.9116], ["Nb", 0.5227, 0.5364, 0.6769], ["O", 0.0822, 0.3031, 0.7104], ["O", 0.4987, 0.0722, 0.3892], ["O", 0.1774, 0.9605, 0.6206], ["O", 0.2929, 0.467, 0.7604], ["Nb", 0.8185, 0.9012, 0.5821], ["Si", 0.2761, 0.0088, 0.5923], ["O", 0.1301, 0.7109, 0.8363], ["O", 0.4105, 0.8507, 0.9855], ["O", 0.5864, 0.2205, 0.8587], ["O", 0.6747, 0.8102, 0.5654], ["O", 0.3152, 0.6808, 0.735], ["O", 0.6095, 0.0812, 0.7571], ["O", 0.2667, 0.2448, 0.8352], ["O", 0.7445, 0.1879, 0.9174], ["Nb", 0.3398, 0.7802, 0.6956], ["O", 0.9365, 0.5542, 0.8047], ["O", 0.5487, 0.2328, 0.9605], ["Nb", 0.1693, 0.2525, 0.6688], ["O", 0.4875, 0.3964, 0.6577], ["Nb", 0.9642, 0.6786, 0.8322], ["O", 0.0152, 0.9379, 0.67], ["O", 0.0514, 0.0631, 0.7601], ["Si", 0.2178, 0.1699, 0.962], ["O", 0.2857, 0.0918, 0.8854], ["O", 0.3975, 0.2921, 0.9087], ["O", 0.2479, 0.8738, 0.914], ["O", 0.5982, 0.0253, 0.695], ["O", 0.5983, 0.5166, 0.8353], ["O", 0.0151, 0.1323, 0.5329], ["O", 0.2202, 0.5126, 0.9606], ["O", 0.811, 0.7437, 0.8496], ["O", 0.8884, 0.8457, 0.9937], ["O", 0.7848, 0.8667, 0.9152], ["Nb", 0.0632, 0.9883, 0.5297], ["O", 0.5185, 0.1449, 0.6339], ["Nb", 0.5039, 0.2501, 0.4036], ["O", 0.68, 0.2937, 0.7963], ["O", 0.1141, 0.1503, 0.991], ["O", 0.6516, 0.6172, 0.3706], ["Nb", 0.5243, 0.9952, 0.6548], ["O", 0.0893, 0.7951, 0.9582], ["Nb", 0.5756, 0.2102, 0.9117], ["O", 0.4479, 0.4332, 0.9819], ["O", 0.829, 0.7782, 0.6171], ["O", 0.7108, 0.8091, 0.7053], ["O", 0.1703, 0.4706, 0.8268], ["O", 0.3744, 0.6055, 0.8499], ["Nb", 0.7706, 0.8963, 0.8245], ["O", 0.6761, 0.2391, 0.3903], ["O", 0.0447, 0.328, 0.7942], ["O", 0.3613, 0.8808, 0.3712], ["O", 0.9288, 0.8317, 0.7998], ["O", 0.908, 0.236, 0.9666], ["Si", 0.3879, 0.5709, 0.7524], ["O", 0.492, 0.5265, 0.7241], ["O", 0.4119, 0.6626, 0.6674], ["Nb", 0.0521, 0.2345, 0.7532], ["Nb", 0.2126, 0.5847, 0.8646], ["Nb", 0.744, 0.1631, 0.7719], ["O", 0.632, 0.8852, 0.8518], ["O", 0.9348, 0.0476, 0.9245], ["O", 0.021, 0.6474, 0.0059], ["Nb", 0.993, 0.4016, 0.8394], ["O", 0.9945, 0.9805, 0.3994], ["O", 0.2998, 0.1501, 0.5996], ["Si", 0.9031, 0.9377, 0.8988], ["Si", 0.0324, 0.8096, 0.6884], ["O", 0.6337, 0.8695, 0.6424], ["Nb", 0.6603, 0.3561, 0.8428], ["Nb", 0.9429, 0.9348, 0.7595], ["O", 0.0682, 0.295, 0.8674], ["O", 0.6332, 0.392, 0.8954], ["O", 0.0188, 0.8281, 0.73], ["O", 0.2465, 0.443, 0.8928], ["Nb", 0.2401, 0.249, 0.8835], ["O", 0.2469, 0.3595, 0.6396], ["Si", 0.1289, 0.7966, 0.9186], ["O", 0.0117, 0.5487, 0.3898], ["Nb", 0.7578, 0.7518, 0.6606], ["Si", 0.0483, 0.0099, 0.6347], ["Si", 0.0117, 0.6931, 0.3967], ["O", 0.8871, 0.7541, 0.3812], ["Nb", 0.3969, 0.274, 0.6218], ["O", 0.8151, 0.9934, 0.7365], ["O", 0.8294, 0.3582, 0.8476], ["O", 0.702, 0.027, 0.58], ["O", 0.6756, 0.6247, 0.8994], ["O", 0.6979, 0.4839, 0.9538], ["O", 0.2128, 0.9777, 0.5557], ["O", 0.0148, 0.8433, 0.8959], ["O", 0.1604, 0.2295, 0.9285], ["O", 0.0043, 0.5482, 0.8668], ["O", 0.4602, 0.6142, 0.7863], ["O", 0.8743, 0.3747, 0.3688], ["O", 0.137, 0.1254, 0.3683], ["O", 0.3789, 0.922, 0.6703], ["O", 0.1739, 0.7717, 0.6839], ["Nb", 0.9765, 0.9051, 0.4438], ["O", 0.8743, 0.2352, 0.7481], ["O", 0.0054, 0.7365, 0.4366], ["O", 0.171, 0.6654, 0.9053], ["O", 0.0771, 0.9544, 0.4819], ["O", 0.0602, 0.1506, 0.6455], ["O", 0.9288, 0.8887, 0.5457], ["O", 0.4751, 0.8457, 0.7279], ["O", 0.2244, 0.2344, 0.7645], ["O", 0.922, 0.7226, 0.6774], ["O", 0.3333, 0.2657, 0.389], ["O", 0.7543, 0.0457, 0.969], ["O", 0.5174, 0.0605, 0.9061], ["Si", 0.8367, 0.1314, 0.945], ["O", 0.4745, 0.533, 0.9234], ["O", 0.4503, 0.3538, 0.5881], ["Nb", 0.6246, 0.9143, 0.736], ["O", 0.2849, 0.0409, 0.9607], ["O", 0.5125, 0.4299, 0.3911], ["Nb", 0.6578, 0.7906, 0.8924], ["O", 0.4116, 0.9443, 0.596], ["O", 0.6841, 0.8644, 0.7816], ["O", 0.3175, 0.2737, 0.974], ["O", 0.5002, 0.2473, 0.4468], ["O", 0.384, 0.8951, 0.8513], ["O", 0.1433, 0.7404, 0.3841], ["Nb", 0.383, 0.9443, 0.8925], ["Nb", 0.3504, 0.4309, 0.9397], ["Nb", 0.2574, 0.3525, 0.7979], ["O", 0.4173, 0.4019, 0.8143], ["O", 0.6742, 0.6018, 0.6623], ["O", 0.8333, 0.9225, 0.4578], ["Nb", 0.5592, 0.9357, 0.5657], ["O", 0.8202, 0.0546, 0.8014], ["O", 0.5171, 0.9653, 0.5249], ["O", 0.9391, 0.9928, 0.6082], ["Si", 0.6208, 0.5101, 0.9196], ["Si", 0.4619, 0.5388, 0.8218], ["O", 0.5943, 0.6676, 0.9853], ["O", 0.2954, 0.168, 0.6791], ["O", 0.8652, 0.9777, 0.8608]]}, "structure_after_r2scan": {"lattice_angstrom": [[11.106, 0.0, 0.0], [0.0, 11.106, 0.0], [0.0, 0.0, 39.011]], "sites_fractional": [["Si", 0.03, 0.0283, 0.3575], ["Ge", 0.2478, 0.2291, 0.3527], ["Si", 0.9725, 0.4703, 0.3551], ["Ge", 0.2535, 0.7757, 0.3516], ["Si", 0.4634, 0.9792, 0.3589], ["Ge", 0.7572, 0.2727, 0.353], ["Si", 0.5467, 0.5142, 0.3589], ["Ge", 0.7563, 0.7216, 0.3518], ["Si", 0.124, 0.3729, 0.3224], ["Ge", 0.3822, 0.1144, 0.3167], ["Si", 0.1166, 0.8856, 0.3178], ["Ge", 0.3856, 0.6204, 0.3262], ["Si", 0.6233, 0.3815, 0.3167], ["Ge", 0.8789, 0.1243, 0.3228], ["Si", 0.6208, 0.8746, 0.3261], ["Ge", 0.885, 0.6101, 0.3148], ["Si", 0.0025, 0.2491, 0.2857], ["Ge", 0.2454, 0.0008, 0.2821], ["Si", 0.0035, 0.7506, 0.2837], ["Ge", 0.2502, 0.5023, 0.2873], ["Si", 0.5028, 0.2494, 0.284], ["Ge", 0.7452, 0.9984, 0.2874], ["Si", 0.5037, 0.7489, 0.2875], ["Ge", 0.7463, 0.4981, 0.2811], ["Si", 0.1223, 0.125, 0.2491], ["Ge", 0.3778, 0.375, 0.2491], ["Si", 0.1223, 0.625, 0.2491], ["Ge", 0.3778, 0.875, 0.2491], ["Si", 0.6223, 0.125, 0.2491], ["Ge", 0.8778, 0.375, 0.2491], ["Si", 0.6223, 0.625, 0.2491], ["Ge", 0.8778, 0.875, 0.2491], ["Si", 0.0027, 0.0, 0.2135], ["Ge", 0.2472, 0.25, 0.2135], ["Si", 0.0027, 0.5, 0.2135], ["Ge", 0.2472, 0.75, 0.2135], ["Si", 0.5027, 0.0, 0.2135], ["Ge", 0.7472, 0.25, 0.2135], ["Si", 0.5027, 0.5, 0.2135], ["Ge", 0.7472, 0.75, 0.2135], ["Si", 0.1223, 0.375, 0.1779], ["Ge", 0.3778, 0.125, 0.1779], ["Si", 0.1223, 0.875, 0.1779], ["Ge", 0.3778, 0.625, 0.1779], ["Si", 0.6223, 0.375, 0.1779], ["Ge", 0.8778, 0.125, 0.1779], ["Si", 0.6223, 0.875, 0.1779], ["Ge", 0.8778, 0.625, 0.1779], ["Si", 0.0027, 0.25, 0.1423], ["Ge", 0.2472, 0.0, 0.1423], ["Si", 0.0027, 0.75, 0.1423], ["Ge", 0.2472, 0.5, 0.1423], ["Si", 0.5027, 0.25, 0.1423], ["Ge", 0.7472, 0.0, 0.1423], ["Si", 0.5027, 0.75, 0.1423], ["Ge", 0.7472, 0.5, 0.1423], ["Si", 0.1223, 0.125, 0.1068], ["Ge", 0.3778, 0.375, 0.1068], ["Si", 0.1223, 0.625, 0.1068], ["Ge", 0.3778, 0.875, 0.1068], ["Si", 0.6223, 0.125, 0.1068], ["Ge", 0.8778, 0.375, 0.1068], ["Si", 0.6223, 0.625, 0.1068], ["Ge", 0.8778, 0.875, 0.1068], ["Si", 0.0098, 1.0, 0.0724], ["Ge", 0.2465, 0.2451, 0.0688], ["Si", 0.998, 0.4971, 0.0702], ["Ge", 0.2404, 0.7543, 0.0724], ["Si", 0.5058, 0.0053, 0.0716], ["Ge", 0.7405, 0.2565, 0.0702], ["Si", 0.4996, 0.4997, 0.0716], ["Ge", 0.7519, 0.7463, 0.0707], ["Si", 0.111, 0.3709, 0.0331], ["Ge", 0.3914, 0.1258, 0.0327], ["Si", 0.1312, 0.8828, 0.0344], ["Ge", 0.3744, 0.6343, 0.0394], ["Si", 0.6041, 0.3745, 0.0326], ["Ge", 0.8802, 0.1243, 0.0406], ["Si", 0.6252, 0.8766, 0.0383], ["Ge", 0.8609, 0.604, 0.0321], ["Si", 0.993, 0.2296, 0.9999], ["Ge", 0.3003, 0.9612, 0.0004], ["Si", 0.0085, 0.7926, 0.9936], ["Ge", 0.2593, 0.4956, 0.0042], ["Si", 0.4596, 0.2819, 0.993], ["Ge", 0.7806, 0.9748, 0.0061], ["Si", 0.4985, 0.7573, 0.0056], ["Ge", 0.6828, 0.5354, 0.9963], ["O", 0.5223, 0.8279, 0.9079], ["Nb", 0.4994, 0.5412, 0.6715], ["O", 0.0866, 0.2563, 0.7079], ["O", 0.4985, 0.07, 0.3887], ["O", 0.1592, 0.9689, 0.6135], ["O", 0.2882, 0.4436, 0.7565], ["Nb", 0.7966, 0.9326, 0.5748], ["Si", 0.2521, 0.0219, 0.5847], ["O", 0.1238, 0.6965, 0.8329], ["O", 0.4046, 0.8464, 0.9851], ["O", 0.5824, 0.2145, 0.8569], ["O", 0.6414, 0.8673, 0.5584], ["O", 0.3009, 0.6642, 0.7326], ["O", 0.572, 0.0775, 0.7581], ["O", 0.2674, 0.2264, 0.8323], ["O", 0.7352, 0.1942, 0.9169], ["Nb", 0.307, 0.7758, 0.695], ["O", 0.9295, 0.5306, 0.8008], ["O", 0.5315, 0.2647, 0.9559], ["Nb", 0.1743, 0.231, 0.6656], ["O", 0.4761, 0.4036, 0.6494], ["Nb", 0.96, 0.6681, 0.824], ["O", 0.0054, 0.9496, 0.6654], ["O", 0.0051, 0.0473, 0.7621], ["Si", 0.208, 0.1568, 0.9588], ["O", 0.2672, 0.0725, 0.8843], ["O", 0.3878, 0.278, 0.9012], ["O", 0.2578, 0.848, 0.9147], ["O", 0.5416, 0.0441, 0.6914], ["O", 0.5866, 0.5123, 0.8328], ["O", 0.9997, 0.1539, 0.5267], ["O", 0.2207, 0.5029, 0.9588], ["O", 0.831, 0.7327, 0.8508], ["O", 0.8846, 0.8672, 0.9881], ["O", 0.7858, 0.8672, 0.9106], ["Nb", 0.0422, 0.0083, 0.522], ["O", 0.4994, 0.1479, 0.6205], ["Nb", 0.5022, 0.2483, 0.403], ["O", 0.6563, 0.2975, 0.7922], ["O", 0.1066, 0.1442, 0.9886], ["O", 0.6482, 0.6148, 0.3693], ["Nb", 0.4724, 0.0116, 0.6509], ["O", 0.0883, 0.7835, 0.9588], ["Nb", 0.567, 0.2125, 0.9086], ["O", 0.4053, 0.4252, 0.9896], ["O", 0.7843, 0.8077, 0.6097], ["O", 0.6868, 0.8474, 0.6961], ["O", 0.1683, 0.4543, 0.8251], ["O", 0.3607, 0.5929, 0.8476], ["Nb", 0.7996, 0.8915, 0.8229], ["O", 0.6748, 0.2384, 0.3895], ["O", 0.0498, 0.3134, 0.7926], ["O", 0.3595, 0.8819, 0.3697], ["O", 0.9243, 0.803, 0.7928], ["O", 0.9038, 0.2398, 0.9662], ["Si", 0.3772, 0.5547, 0.7487], ["O", 0.4791, 0.5179, 0.7189], ["O", 0.375, 0.6538, 0.666], ["Nb", 0.0384, 0.2088, 0.7528], ["Nb", 0.1976, 0.573, 0.8627], ["Nb", 0.7219, 0.1637, 0.7668], ["O", 0.6432, 0.8604, 0.8444], ["O", 0.9241, 0.0551, 0.923], ["O", 0.9804, 0.6546, 0.0041], ["Nb", 0.985, 0.3892, 0.8363], ["O", 0.9798, 0.982, 0.3942], ["O", 0.2748, 0.1648, 0.5912], ["Si", 0.9065, 0.9405, 0.898], ["Si", 0.9972, 0.8228, 0.6857], ["O", 0.5886, 0.8965, 0.6374], ["Nb", 0.6495, 0.3514, 0.8385], ["Nb", 0.87, 0.9352, 0.757], ["O", 0.061, 0.2789, 0.8639], ["O", 0.6251, 0.3898, 0.893], ["O", 0.9544, 0.8378, 0.7247], ["O", 0.2367, 0.4339, 0.8933], ["Nb", 0.2295, 0.2295, 0.8794], ["O", 0.239, 0.3537, 0.6397], ["Si", 0.1289, 0.7871, 0.9194], ["O", 0.0119, 0.548, 0.3888], ["Nb", 0.7239, 0.7766, 0.6537], ["Si", 0.0335, 0.0168, 0.6294], ["Si", 0.0096, 0.692, 0.396], ["O", 0.8823, 0.7518, 0.3813], ["Nb", 0.3814, 0.2817, 0.6129], ["O", 0.7682, 0.0402, 0.7285], ["O", 0.8189, 0.3498, 0.8432], ["O", 0.7035, 0.0711, 0.5781], ["O", 0.6587, 0.6202, 0.8982], ["O", 0.6958, 0.4835, 0.953], ["O", 0.1906, 0.9904, 0.5481], ["O", 0.0241, 0.8556, 0.8981], ["O", 0.1529, 0.2222, 0.9258], ["O", 0.0036, 0.5313, 0.8627], ["O", 0.4462, 0.5985, 0.7831], ["O", 0.8713, 0.3766, 0.3674], ["O", 0.1359, 0.122, 0.3662], ["O", 0.3458, 0.9028, 0.6657], ["O", 0.1377, 0.7729, 0.687], ["Nb", 0.9569, 0.905, 0.438], ["O", 0.8664, 0.2454, 0.7517], ["O", 0.0017, 0.7377, 0.4357], ["O", 0.1526, 0.6554, 0.9029], ["O", 0.052, 0.973, 0.4746], ["O", 0.0532, 0.1581, 0.6394], ["O", 0.9053, 0.9138, 0.538], ["O", 0.4488, 0.8487, 0.7245], ["O", 0.2134, 0.2072, 0.7638], ["O", 0.8893, 0.7444, 0.6676], ["O", 0.3298, 0.2614, 0.3895], ["O", 0.7419, 0.0574, 0.9687], ["O", 0.5056, 0.0619, 0.9065], ["Si", 0.828, 0.1383, 0.9443], ["O", 0.4675, 0.5094, 0.927], ["O", 0.4248, 0.3675, 0.5793], ["Nb", 0.5938, 0.9322, 0.7318], ["O", 0.2696, 0.0254, 0.9583], ["O", 0.5084, 0.4275, 0.3893], ["Nb", 0.6612, 0.7852, 0.8875], ["O", 0.3851, 0.9608, 0.5917], ["O", 0.6994, 0.8611, 0.7675], ["O", 0.3128, 0.2569, 0.9685], ["O", 0.5016, 0.2479, 0.4464], ["O", 0.3855, 0.8895, 0.8508], ["O", 0.1393, 0.7432, 0.3831], ["Nb", 0.3813, 0.9346, 0.8924], ["Nb", 0.336, 0.4081, 0.9354], ["Nb", 0.2477, 0.3331, 0.7944], ["O", 0.4072, 0.3891, 0.8127], ["O", 0.6413, 0.6258, 0.657], ["O", 0.8112, 0.9173, 0.4507], ["Nb", 0.5421, 0.0012, 0.5672], ["O", 0.7815, 0.0576, 0.7988], ["O", 0.5001, 0.0502, 0.5281], ["O", 0.9242, 0.0022, 0.6033], ["Si", 0.6144, 0.5027, 0.9192], ["Si", 0.4485, 0.5268, 0.8194], ["O", 0.5885, 0.6655, 0.9849], ["O", 0.3046, 0.1372, 0.6663], ["O", 0.884, 0.9762, 0.8575]]}, "definitions": "The barrier for holes is the channel's valence edge less the insulator's, and that for electrons is the insulator's conduction edge less the channel's. By our own rule, the glass's valence edge passes over one filled level for every 20 anions, which in oxides usually puts it 0.2 to 0.7 eV under the highest, and with nitrogen can put it further. Its conduction edge passes over up to as many empty levels that are spread over fewer than ten atoms.", "run_times": ["r²SCAN and HSE06 on the channel's crystal in our DFT code (8 atoms): 40 s on 16 vCPUs (AMD EPYC).", "melt, quench and vibrations of the glass with PET-MAD, 6 runs (104 atoms): 1,826 to 2,383 s each on 4 vCPUs (AMD EPYC, Intel Xeon).", "r²SCAN relaxation of the glass in our DFT code, 6 runs (104 atoms): 190 to 416 s each on 16 vCPUs (AMD EPYC).", "levels of the glass in our DFT code, once with HSE06 and twice with dielectric-dependent PBE0, 6 runs (104 atoms): 345 to 528 s each on 16 vCPUs (AMD EPYC).", "melt and quench of the insulator on the channel with PET-MAD, 10 runs (228 atoms): 919 to 1,543 s each on 16 vCPUs (AMD EPYC).", "r²SCAN relaxation of the stack in our DFT code, 10 runs (228 atoms): 334 to 1,679 s each on 16 vCPUs (AMD EPYC, Intel Xeon)."]}